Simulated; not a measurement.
{"formula": "GeTe2", "space_group": "I-42d", "property": "Pockels effect", "method": {"name": "r²SCAN perturbation theory for χ⁽²⁾, the Raman tensors and the Born charges, and r²SCAN+rVV10 finite displacements for the vibrations at Γ, in a clamped cell at 0 K and at low optical frequency", "program": "The DFT code, with our own scripts for combining those by Veithen, Gonze and Ghosez's formula", "known_error": "In our tests on three crystals whose gaps in r²SCAN are under 1.5 eV, CdSe's r was 0.9 times the measured one, GaAs's 1.4 times, and CuCl's had the wrong sign."}, "notes": ["r is in Voigt's notation, with x, y and z along a, b and c. Symmetry gives the entries that aren't listed, and all change sign in the inverted crystal.", "Each largest value is over all polarisations of the light and directions of the field. The field's sense, which isn't given, is the one that makes r positive, and its parts' signs follow that.", "A field E changes the refractive index n by −n³rE/2.", "If spin–orbit coupling, which this response leaves out, makes the real gap narrower than r²SCAN's is without it, the electrons' response is probably larger, and if it closes or inverts the gap these values don't hold.", "The remaining notes are on the crystal's structure and ground state.", "With spin–orbit coupling a gap in r²SCAN+rVV10 is usually too narrow, so it needn't be nearer the real one than the gap without."], "caution": "The crystal's structure or ground state is in some doubt; see the notes after the results.", "values": {"largest_r_pm_per_V": 16.3, "largest_n3r_pm_per_V": 594, "largest_n3r_over_the_permittivity_along_the_field_pm_per_V": 39.1, "of_the_largest_r": {"light_polarised": "at θ = 49° from z and φ = 45° from x", "field": "at θ = 69° from z and φ = 45° from x", "electrons_part_pm_per_V": 10.4, "ions_part_pm_per_V": 5.88, "clamped_permittivity_along_the_field": 15.2, "vibrations_that_give_most": [{"frequency_cm-1": 36, "part_pm_per_V": 5.49, "kinetic_energy": "93% on Te"}]}, "r_pm_per_V": {"r41": -15.4, "r63": -10.2}, "electrons_parts_pm_per_V": {"r41": -9.12, "r63": -9.89}, "ions_parts_pm_per_V": {"r41": -6.26, "r63": -0.3}, "refractive_indices_for_light_polarised": {"across c": 3.255, "along c": 3.39}}, "structure": {"cell": {"a": 6.147, "c": 10.747}, "sites": [["Ge", "4a", 0, 0, 0], ["Te", "8d", 0.2611, 0.25, 0.125]], "relaxed_in": "r²SCAN+rVV10", "starting_structure": "a calculated one from the Alexandria database"}, "ground_state": {"method": "r²SCAN+rVV10", "program": "dft", "energy_above_hull_meV_per_atom": 25, "magnetic_order": "none"}, "notes_on_the_results": {"notes": ["The electrons' response keeps r²SCAN's own gap, which is about 0.4 eV on its k-mesh, though a mesh can miss the band edges. The cell is clamped, as above its acoustic resonances, so the part that a piezoelectric strain adds is left out.", "The product n³r is largest for about the same light and field as r.", "The ratio of n³r to the clamped permittivity along the field is largest for about the same light and field as r.", "The remaining notes are on the crystal's structure and ground state.", "In r²SCAN+rVV10, a gap as narrow as this crystal's is often half the real one, or less."]}, "run_times": {"this_property": ["r²SCAN DFPT Raman tensors and χ⁽²⁾ with their ground state (6 atoms, 4×4×4 k-mesh, 6×6×6 k-mesh for the density and further k-points of its own for the field's response): 3.6 min on 16 vCPUs (AMD EPYC).", "r²SCAN+rVV10 finite-difference Γ-point phonons with their ground state (6 atoms, 5×5×5 k-mesh): 19 s on 16 vCPUs (AMD EPYC).", "r²SCAN DFPT permittivity and Born charges with their ground state (6 atoms, 5×5×5 k-mesh, further k-points of its own for the field's response): 25 s on 16 vCPUs (AMD EPYC).", "Together these used 70 vCPU-minutes."]}}